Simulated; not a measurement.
{"formula": "Cs2NbBr4F2", "space_group": "C2/m", "property": "band gap", "method": {"name": "HSE06, without phonons or spin–orbit coupling", "program": "dft", "known_error": "In our one test on a magnet of a 4d or 5d metal HSE06's gap was about 2 eV wider than the measured one, and in 44 magnetic insulators of 3d metals it missed by 0.7 eV on average."}, "notes": ["Whether the gap is direct is judged in the zone of the magnetic cell, which is twice as large as the crystal's primitive cell and folds its bands.", "Excitations within a partly filled d shell can absorb light far below this gap.", "An atomic sphere holds only a third to three quarters of a 4d or 5d ion's spin.", "The remaining notes are on the crystal's structure and ground state.", "r²SCAN+rVV10 can choose the wrong magnetic order, or give one to a crystal that really has none."], "structure": {"cell": {"a": 9.865, "b": 10.727, "c": 7.298, "beta": 132.2}, "sites": [["Cs", "4g", 0, 0.2109, 0], ["Nb", "2c", 0, 0, 0.5], ["Br", "4h", 0, 0.2444, 0.5], ["Br", "4i", 0.288, 0, 0.9741], ["F", "4i", 0.1468, 0, 0.4169]], "relaxed_in": "r²SCAN+rVV10", "starting_structure": "a calculated one, made by putting other elements into a structure from the Materials Project or the Crystallography Open Database and relaxing it with the learned potential PET-OMat"}, "values": {"band_gap_eV": 2.58, "gap_type": "direct", "least_direct_gap_eV": 2.58, "sizes_of_the_largest_moments_within_atomic_spheres_μB": {"Nb": 0.42}}, "ground_state": {"method": "r²SCAN+rVV10", "program": "dft", "energy_above_hull_meV_per_atom": 3, "band_gap_eV": 1.36, "magnetic_order": "antiferromagnetic"}, "run_times": {"this_property": ["HSE06 single point with band energies (18 atoms, 16 k-points, bands at 3 k-points, spin-polarised): 35 s on 16 vCPUs (AMD EPYC)."]}}